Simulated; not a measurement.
{"material": "amorphous Zr₅₃Sr₄₇ oxynitride with 17% N", "nominal_atomic_percent": {"N": 9.95, "O": 48.56, "Sr": 19.5, "Zr": 21.99}, "how_its_cells_were_made": "The learned potential PET-MAD-S 1.6 cooled 6 melts of about 100 atoms (starting temperature 4100 to 4500 K) at 90 to 99 K/ps, with its pressure corrected to DFT's, to 45% of their starting temperature, and then to 300 K in a few ps. VASP, in r²SCAN+rVV10 without spin, then relaxed each glass's atoms and volume at 0 K. Springs kept the hot anions from pairing. So fast a quench leaves more disorder than a real glass has, and the composition may really crystallise or unmix.", "cell": "Number 4 of 6. One cell's values scatter about the glass's.", "atoms_in_the_cell": {"N": 10, "O": 48, "Sr": 19, "Zr": 22}, "structure": {"method": "A learned potential's quench, last relaxed in r²SCAN+rVV10 by our DFT code.", "cubic_cell_side_angstrom": 11.623, "positions_angstrom": {"N": [[6.09, 8.1, 5.39], [9.19, 4.52, 10.01], [9.07, 7.72, 10.3], [8.68, 10.58, 0.32], [4.09, 8.14, 7.77], [6.97, 4.53, 4.32], [4.3, 2.44, 4.42], [11.07, 4.08, 5.81], [3.72, 0.01, 2.88], [10.62, 0.53, 5.7]], "O": [[0.1, 6.73, 10.63], [0.78, 2.78, 8.37], [6.19, 5.22, 1.79], [3.68, 10.38, 5.73], [0.52, 2.06, 3.25], [3.68, 1.99, 10.66], [8.16, 2.58, 6.17], [8.42, 10.85, 6.78], [1.28, 11.07, 4.44], [3.67, 8.49, 3.37], [6.33, 8.76, 11.2], [3.41, 6.38, 9.94], [11.4, 4.18, 1.51], [6.61, 2.36, 10.93], [9.38, 3.76, 3.67], [0.77, 0.58, 11.36], [10.15, 1.44, 8.11], [8.71, 6.6, 4.93], [7.73, 5.04, 7.34], [0.96, 9.21, 9.96], [4.13, 11.5, 8.71], [3.67, 8.91, 10.98], [0.68, 0.0, 8.42], [3.42, 4.26, 1.82], [9.11, 0.53, 3.54], [9.88, 10.07, 9.3], [8.95, 5.11, 1.23], [11.02, 10.27, 2.53], [8.71, 2.39, 1.34], [2.47, 6.93, 5.78], [7.01, 11.55, 9.99], [1.84, 1.9, 5.96], [9.6, 1.62, 10.72], [3.47, 4.53, 7.32], [6.29, 6.19, 9.96], [6.1, 2.66, 2.22], [5.66, 2.22, 8.21], [11.1, 9.13, 7.08], [6.77, 8.81, 8.6], [1.1, 7.03, 8.22], [0.13, 3.25, 10.8], [0.59, 5.72, 3.66], [6.53, 11.59, 1.67], [1.52, 7.82, 1.09], [6.54, 0.18, 4.79], [4.57, 5.83, 4.22], [7.04, 8.02, 2.54], [9.92, 6.71, 7.91]], "Sr": [[2.6, 11.06, 10.42], [7.43, 6.82, 0.52], [5.0, 4.23, 11.33], [1.79, 2.55, 0.94], [11.53, 6.85, 5.86], [2.69, 6.44, 2.69], [11.53, 4.91, 8.99], [8.39, 10.06, 2.66], [2.42, 4.24, 5.25], [5.76, 10.57, 7.12], [11.0, 6.54, 1.28], [8.23, 8.29, 6.66], [8.13, 2.57, 8.75], [3.04, 2.19, 8.09], [5.16, 9.48, 1.56], [1.94, 9.74, 7.46], [5.71, 3.83, 6.46], [1.9, 9.84, 2.53], [11.0, 10.31, 0.08]], "Zr": [[7.77, 3.92, 2.39], [8.28, 6.03, 9.13], [6.67, 6.72, 4.03], [11.31, 3.91, 3.52], [8.42, 0.78, 5.41], [9.91, 3.54, 0.08], [10.42, 11.0, 7.51], [5.52, 0.95, 3.19], [11.16, 0.31, 3.72], [7.85, 0.82, 0.23], [5.36, 1.17, 9.81], [11.54, 2.23, 6.61], [2.97, 6.46, 7.8], [7.98, 9.62, 10.26], [8.71, 4.58, 5.53], [1.96, 7.65, 10.76], [2.96, 0.47, 4.73], [4.11, 8.27, 5.33], [5.17, 7.94, 9.65], [4.9, 4.05, 3.19], [11.46, 1.51, 9.78], [10.8, 8.09, 9.18]]}}, "density": {"method": "The volume that VASP's r²SCAN+rVV10 gave after the learned potential's quench.", "known_error": "It was 4% from the measured density (root mean square) in 45 oxide glasses and dense films.", "g_per_cm3": 4.84}, "thermal_conductivity": {"method": "Calculated by the harmonic theory of Allen and Feldman, in r²SCAN+rVV10 without spin, by our plane-wave PAW DFT code. That relaxed the cell's atoms again at its volume, to 0.003 eV/Å, and found its force constants by perturbation theory, at 500 eV and Γ. They were interpolated to 4×4×4 wavevectors, with the long-ranged forces of the Born charges. A mode's diffusivity sums its couplings to the others by the heat flux, and we gave that sum's delta function a Gaussian's standard deviation of 0.96 meV, which is four spacings of the lower half of the modes. The modes have Bose–Einstein statistics, and the structure is frozen at every temperature. Anharmonicity, the long free paths of sound waves, any electrons' heat and a film's interfaces are left out.", "known_error": "It usually reads low, and it failed its check on films. For about 55 bulk oxide glasses at room temperature, it gave a median 0.8 of the measured value, and 0.65 to 1.1 for eight in ten. About a quarter of those were measured as diffusivities, which we multiplied by our own heat capacities. For 19 oxide and nitride films the median was 0.8 too, but that range was 0.5 to 1.6, and it predicted the changes between one laboratory's films no better than assuming none. In–Zn and In–Ga–Zn oxides read 0.45 to 0.75, and no oxide of Hf or Zr could be checked. Other temperatures are nearly unchecked, and the cold values can be much lower still, as Si₃N₄'s was at 100 K.", "at_300_k_w_per_m_k": 0.735, "along_x_y_and_z_at_300_k_w_per_m_k": [0.764, 0.705, 0.737], "by_temperature_w_per_m_k": {"100 K": 0.416, "150 K": 0.547, "200 K": 0.636, "250 K": 0.695, "300 K": 0.735, "400 K": 0.783, "500 K": 0.809, "600 K": 0.824}}, "dielectric_response": {"method": "Perturbation theory in r²SCAN+rVV10 by our DFT code, on a shifted 2×2×2 mesh, with the ions' part from the harmonic modes at Γ. One soft mode can dominate that part in a cell.", "known_error": "These weren't themselves checked against measurements. In 356 oxide cells both constants were a median 2% above those of a method in VASP, whose static constant erred by about 25% against measured oxides. That one was 1.6 to 1.8 times too high for five of nine films with much La or Zr, and only 0.4 to 0.6 of the four highest measured constants, those of Nb₂O₅, SrTa₂O₆, LaLuO₃ and a bismuth borate.", "electronic_dielectric_constant": 4.22, "static_dielectric_constant": 17.8, "mean_born_charges_e": {"N": -3.02, "O": -2.43, "Sr": 2.52, "Zr": 4.5}}, "run_times": ["r²SCAN+rVV10 relaxation, perturbation theory with a field and Allen–Feldman sums in our DFT code (99 atoms): 743 s on 16 vCPUs (AMD EPYC)."]}